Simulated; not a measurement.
{"formula": "Y2RuAg", "space_group": "P4/mmm", "property": "optical response and colour of a metal", "method": {"name": "r²SCAN", "program": "dft", "known_error": "In our tests on 21 metals, its reflectance near 633 nm missed the measured one by 4 percentage points in the median, but by 19 to 28 in copper, TiN and AuAl₂, and in an earlier test by 38 in VN."}, "notes": ["The spectrum is that of independent particles, without local fields or spin–orbit coupling. The free electrons' damping isn't calculated, but taken as 0.1 eV. The transitions between bands are smeared by 0.1 eV, and their lifetimes, which would smooth peaks and dips, are left out.", "A reflectance is a flat surface's at normal incidence, and the colour is that of its mirror reflection in daylight. They and ε are means over polarisations. The film is free-standing and has that mean ε, and the sunlight is AM1.5G. The sphere is far smaller than the wavelength, and a value for a range is a mean over photon energy.", "r²SCAN puts the filled d bands of Ag too high, so any transitions from them begin too low, in a true metal by some tenths of an eV.", "The lowest plasmon is taken as the first energy at which ε₁ rises through zero with an ε₂ under 2, or under 5 if that zero is sharp. The strongest peak of energy loss can lie far higher. Over 8 eV ε₁ often grazes zero, so the plasmon can be many eV wide, and another zero could have counted. Its energy hasn't been tested against measurement."], "structure": {"cell": {"a": 4.933, "c": 3.52}, "sites": [["Y", "2e", 0, 0.5, 0.5], ["Ru", "1a", 0, 0, 0], ["Ag", "1c", 0.5, 0.5, 0]], "relaxed_in": "r²SCAN", "starting_structure": "a calculated one from the Open Quantum Materials Database"}, "values": {"unscreened_plasma_energy_of_free_electrons_eV": 5.27, "polarisation_of_plasmon_and_onset": "none, as they are those of the mean ε", "lowest_plasmon_eV": 11.56, "interband_onset_eV": null, "reflectance_percent": {"450 nm": 44, "550 nm": 49, "633 nm": 52, "650 nm": 53}, "permittivity_at_633_nm": {"ε1": -2.8, "ε2": 14}, "interband_ε2": {"0.5 eV": 37, "0.75 eV": 24, "1 eV": 25, "1.25 eV": 23, "1.5 eV": 18, "2 eV": 13, "3 eV": 11, "5 eV": 6.6}, "plasmonic_quality_−ε1/ε2_at_633_nm": 0.2, "colour_CIELAB": {"L*": 76, "a*": 1, "b*": 5, "C*": 5}, "sunlight_absorbed_by_an_opaque_piece_percent": 41, "daylight_through_a_10_nm_film_percent": 33, "width_of_hyperbolic_range_eV": 0.0, "absorption_of_a_small_sphere_in_water_um2_per_um3": {"400 to 700 nm": 20, "700 to 1350 nm": 6.8}, "mean_interband_ε2_from_800_to_2500_nm": 24}, "ground_state": {"method": "r²SCAN", "program": "dft", "energy_above_hull_meV_per_atom": 81, "magnetic_order": "none"}, "notes_on_the_results": {"notes": ["The mean ε₁ first rises through zero at 2.63 eV, but with an ε₂ of 11 that is too damped to count as a plasmon. The lowest zero that is sharp, or has little loss, is the plasmon at 11.56 eV.", "The mean ε₂ of the transitions between bands is already over 1 at 0.3 eV, the lowest energy that is looked at, so no onset is given. A clear window, in which it stays under 1 just above the plasmon, is looked for only where the plasmon lies under 5 eV.", "At 633 nm, depending on the polarisation, it reflects 54% across c and 47% along c, a contrast of 8 points by the unrounded values.", "The absorption of a small sphere of it in water has no strong, clear peak between 0.5 and 5 eV, but rises to 74 μm² per μm³ by 5 eV. The sphere's plasmon needs ε₁ near −3.5 and a small ε₂.", "From 2.10 eV to 3.25 eV, ε₁ is negative for one polarisation and positive for another, and that is the widest of several such stretches. But to count as hyperbolic it has to be larger in size than ε₂ in both, and no such range is 0.05 eV wide. Within that stretch it comes nearest at 2.55 eV, where ε is −2.2 + 11i across c and 2.1 + 11i along c.", "The remaining notes are on the crystal's structure and ground state.", "The crystal lies 81 meV per atom above another structure of this formula, one from OQMD in space group P4/mmm too but with its atoms arranged differently."]}, "run_times": {"this_property": ["r²SCAN single point with independent-particle optics (4 atoms, 686 k-points, 70 bands, k·p interpolation between the k-points): 63 s on 4 vCPUs (Intel Xeon)."]}}